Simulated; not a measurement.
{"formula": "FrEuW2O8", "space_group": "C2/c", "property": "refractive index and optical absorption", "method": {"name": "r²SCAN+U by independent particles, moved to HSE06's gap, without excitons, local fields, phonons or spin–orbit coupling", "program": "dft", "known_error": "We have no test on magnets, and in our tests on 54 other crystals with direct gaps over 1.2 eV, it missed the refractive index measured below the gap by 3% on average."}, "notes": ["Spin–orbit coupling, which is left out, splits a partly filled f shell, and may change the gap and this spectrum markedly.", "The onsets share the error of HSE06's gap. We have no test on trivalent europium, whose empty 4f level may set the gap, and in our tests on three chalcogenides of divalent europium, whose gaps start from 4f levels, HSE06 was 1 to 1.5 eV narrower than the measured gap.", "The remaining notes are on the crystal's structure and ground state.", "Nearly all the compounds of Fr from which the hull is built are copies of like elements' compounds, so a missing competing phase is likelier than usual.", "r²SCAN puts Eu's filled 4f levels too high, which narrows the gap of a compound of divalent Eu or closes it, and its volume can be 5% too small. It also binds trivalent Eu too weakly, by about 0.6 eV for each Eu atom beyond its usual error, in our test against measurement.", "Beside the open 4f shell of trivalent Ce, Eu or Yb, the gap in r²SCAN+U usually opens at the 4f levels, and was 4 to 8 times too narrow in our tests on five oxides.", "r²SCAN+U can choose the wrong magnetic order, or give one to a crystal that really has none."], "caution": "Some of these results are doubtful; see the notes after them.", "structure": {"cell": {"a": 10.834, "b": 10.807, "c": 7.665, "beta": 130.03}, "sites": [["Fr", "4e", 0, 0.1959, 0.25], ["Eu", "4e", 0, 0.7729, 0.25], ["W", "8f", 0.1905, 0.4964, 0.7245], ["O", "8f", 0.0232, 0.3952, 0.9704], ["O", "8f", 0.1383, 0.0776, 0.7068], ["O", "8f", 0.183, 0.436, 0.4289], ["O", "8f", 0.2288, 0.1549, 0.1372]], "relaxed_in": "r²SCAN+U (U = 3 eV on W)", "starting_structure": "a guess, made by putting other elements into another crystal's structure, with its cell estimated from like compounds, by learned potentials and a fit to DFT's volumes"}, "values": {"refractive_index_at_long_wavelengths": 2.07, "electronic_permittivity": 4.27, "refractive_index_at_589_nm": 2.15, "refractive_index_at_589_nm_by_polarisation": {"at 23° from c": 2.09, "at 17° from a": 2.18, "along b": 2.19}, "birefringence_at_long_wavelengths": 0.068, "birefringence_at_589_nm": 0.096, "abbe_number": null, "onset_of_direct_absorption_at_1_per_μm_eV": 2.8, "onset_above_band_gap_eV": 0.12, "onset_of_direct_absorption_at_10_per_μm_eV": 2.9, "direct_absorption_at_589_nm_per_μm": 0, "efficiency_of_an_ideal_solar_cell_0.5_μm_thick_by_direct_absorption_percent": 7.5}, "ground_state": {"method": "r²SCAN+U", "program": "dft", "energy_above_hull_meV_per_atom": 18, "magnetic_order": "ferromagnetic", "kind_of_order_is_decided_in_this_method": false}, "notes_on_the_results": {"notes": ["Every transition is moved up by 2.40 eV, which makes the least direct gap 2.68 eV, as in HSE06. That is also its band gap.", "The transition across r²SCAN+U's least direct gap, at Γ, is forbidden or nearly so: its Kane energy 2|p|²/m is under 0.01 eV. No transition at that point up to 3.0 eV higher has a mean Kane energy of 1 eV.", "Some polarisation reaches 1 per μm at 2.74 eV, and at 2.87 eV all of them do, a spread of 0.12 eV. The first polarisation lies at 23° from a and the last at 16° from c, 89° apart.", "Up to 10 eV, the mean ε₂, smoothed by 0.1 eV, has peaks of 2.1 at 3.1 eV and 7.5 at 7.7 eV.", "The mean index rises by 0.1179 from 656 to 486 nm, for an Abbe number of 9.8, which doesn't count, since the crystal absorbs at or near those wavelengths.", "Sunlight (AM1.5G) offers 4.2 mA/cm² above the band gap of 2.68 eV, of which a film 500 nm thick on a mirror, with no reflection at its front, absorbs 3.4. With only the radiative loss of a perfect absorber with that gap, a film's efficiency would be 7.5%. That is as uncertain as the absorption near the edge.", "The shift exceeds the gap that it corrects, so the strength of the absorption near the edge is uncertain. Where that absorption is strong, the index is uncertain too, even at long wavelengths. In a magnet one shift for all transitions is crude, and those within an ion's own shell, which colour many such crystals, are missing. If p, d or f levels of W form a band edge, spin–orbit coupling mixes them, which can brighten a weak or forbidden transition, though not one that parity forbids, and can shrink the spread between polarisations. r²SCAN+U misplaces the f levels of Eu, so the transitions from or to them are unreliable.", "The remaining notes are on the crystal's structure and ground state.", "Its Eu has a moment of about 6 μB, which marks it as trivalent, or nearly so. The real trivalent ion has no moment in its ground state, since its orbital moment, which is left out here, cancels its spin. r²SCAN+U also puts its one empty majority-spin 4f level at or just above the Fermi level, which closes any real gap or makes it far too narrow.", "The magnetic order is undecided, since the lowest states are too close to rank with confidence."]}, "run_times": {"this_property": ["HSE06 single point with band energies (24 atoms, 16 k-points, bands at 3 k-points, spin-polarised): 61 s on 32 vCPUs (Intel Xeon).", "r²SCAN+U single point with independent-particle optics, 2 runs (24 atoms, 5×5×5 k-mesh, spin-polarised): 3.8 min (1 k-point for the optics, 72 empty bands) and 44 min (117 empty bands, k·p interpolation between the k-points) on 16 vCPUs (Intel Xeon).", "Together these used 13 vCPU-hours."]}}